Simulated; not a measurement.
{"formula": "Sr5(AsO4)3F", "space_group": "P6_3/m", "property": "orbital make-up of the electronic states", "method": {"name": "r²SCAN, with Löwdin's projections of the states", "program": "our DFT code", "known_error": "In our tests on 61 crystals, our DFT code and VASP agreed within 0.05 eV on a centre and 1 point on a share nine times in ten, but another choice of orbitals often changes a share by 10 to 60% of itself, and typically moves a centre by 0.1 eV, or by 0.3 for an early metal's d and 0.7 for a metal's p."}, "notes": ["Our DFT code projects the states on free atoms' orbitals, made orthogonal by Löwdin's method, and our own script averages over energy, so counts and shares are approximate.", "A shell's centre is the mean energy of the middle 80% of its filled states, over all its element's atoms, and its marks are the means around their 10% and 90% points. Its count includes its share of the bonds, so a formally empty shell has one too.", "What a shell has below the lowest energy that is counted, as in the 2s bands of N, O and F, is left out, so its count can be short.", "Energies are from the valence-band top, and states are counted down to −12 eV, or −17 for As 4s. A shell may have gaps between its marks, so its centre is a mean and needn't be a level. Weight in a distant band can pull a mark far out, and the centre too.", "The shares of the highest filled and the lowest empty state are means over any states that are degenerate with them. Those within 0.3 eV can differ, since a flatter band nearby can outweigh that state.", "The empty d shell of Sr is projected on for the shares, and not for the counts.", "The d shell of Sr is wide enough to take in part of the neighbours' states, so its weight in the filled states can be too high.", "The remaining notes are on the crystal's structure and ground state.", "The gap in r²SCAN is typically 20 to 30% too narrow, by our tests."], "caution": "Some of these results are doubtful; see the notes after them.", "structure": {"cell": {"a": 10, "c": 7.423}, "sites": [["Sr", "4f", "1/3", "2/3", 0.0008], ["Sr", "6h", 0.0104, 0.25, 0.25], ["As", "6h", 0.3997, 0.3684, 0.25], ["O", "6h", 0.1624, 0.6776, 0.25], ["O", "6h", 0.5299, 0.1251, 0.25], ["O", "12i", 0.0914, 0.3433, 0.5675], ["F", "2a", 0, 0, 0.25]], "relaxed_in": "r²SCAN", "starting_structure": "a measured one from the Crystallography Open Database"}, "values": {"filled_shells": {"As 4s": {"electrons_per_atom": 0.5, "centre_eV": -7.33, "lower_mark_eV": -7.9, "upper_mark_eV": -7.2}, "As 4p": {"electrons_per_atom": 1.2, "centre_eV": -3.91, "lower_mark_eV": -4.3, "upper_mark_eV": -3.0}, "O 2p": {"electrons_per_atom": 5.1, "centre_eV": -1.61, "lower_mark_eV": -4.5, "upper_mark_eV": -0.3}, "F 2p": {"electrons_per_atom": 5.8, "centre_eV": -2.28, "lower_mark_eV": -2.4, "upper_mark_eV": -1.7}}, "shares_within_0.3_eV_of_the_valence_band_top_percent": {"O 2p": 96, "Sr 4d": 2, "the rest": 1}, "shares_within_0.3_eV_of_the_conduction_band_bottom_percent": {"O 2p": 15, "As 4s": 11, "As 4p": 1, "the rest": 73}, "shares_of_the_highest_filled_state_percent": {"O 2p": 98, "Sr 4d": 1, "the rest": 1}, "shares_of_the_lowest_empty_state_percent": {"O 2p": 12, "As 4s": 10, "As 4p": 1, "the rest": 77}}, "ground_state": {"method": "r²SCAN", "program": "our DFT code", "energy_above_hull_meV_per_atom": 0, "magnetic_order": "none"}, "notes_on_the_results": {"notes": ["The rest of the states lies in shells that aren't named, such as most elements' outer s, or in no orbital, as between the atoms. At the conduction-band bottom it is so large that the named shells are a poor description. Most metals' empty p shells aren't projected on, so their neighbours' counts and shares take in part of that weight."]}, "run_times": {"this_property": ["Our DFT code, r²SCAN single point with density of states, 2 runs (42 atoms, 36 k-points, 392-point k-mesh for the density of states): 70 to 71 s each on 16 vCPUs (AMD EPYC).", "Of these, the runs added for the analysis of the shells (methods run: r²SCAN) used 19 vCPU-minutes.", "Of these, the runs added for the analysis of the band edges (methods run: r²SCAN) used 19 vCPU-minutes.", "A calculation may also rest on runs that weren't added for it."]}}